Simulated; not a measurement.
{"molecule": "FeCl2", "what": "The cross section and rate for the ionisation of iron dichloride by electrons, with its polarisability, in the gas", "formula": "Cl2Fe", "about": "Each species is calculated as one molecule in vacuum, in its lowest form found. Molecules are chosen to fill series, and some have never been made.", "series": ["The ions of MCl2, in the gas", "The ions of FeX2, in the gas", "The ions of FeCp₂₋ₙClₙ, in the gas", "The ions of FeClₙ, in the gas", "The ions of FeCl2(CO)ₙ, in the gas"], "method": {"structure": "The lowest form found of the neutral, a quintet, from starts that the learned potential OrbMol-v2 proposed. It was relaxed in ωB97X-D3(BJ), in PySCF.", "cross_section": "The binary-encounter-Bethe (BEB) model of Kim and Rudd (Phys. Rev. A 50, 3954), a formula with no fitted constant, on the binding and kinetic energies of Hartree–Fock orbitals from PySCF 2.15.1. Those are in def2-TZVP. The level with the largest share (100%) of the orbital that ωB97X-D3(BJ)'s ion lacks is moved to ωB97M-V's vertical ionisation energy, as is any that lies above that, and the others keep Hartree–Fock's energies, which are often too deep. The rates depend strongly on those levels, so they're rougher than the peak. It's the total over all the ions that a collision gives, but leaves out excitation followed by autoionisation. Orbitals of like energies are listed together. Atoms beyond Ne have that basis uncontracted, and SBKJC core potentials, after Huo and Kim (Chem. Phys. Lett. 319, 576). Ionisation from those cores is left out.", "on_G₀W₀'s_levels": "The same sum, on ωB97X-D3(BJ)'s orbitals in that basis, with their binding energies from PySCF's G₀W₀ (density-fitted, by analytic continuation), and with no level moved. Each estimates a band of the photoelectron spectrum, without spin–orbit coupling, though beyond about 20 eV a real band often breaks up into satellites. Levels that DFT puts deeper than 40 eV only keep DFT's energies, and are marked so. A level's make-up is Löwdin's, in the free atoms' orbitals. Each spin has levels of its own, which only roughly stand for the ion's multiplets.", "dipole_and_polarisability": "ωB97M-V without its VV10 term, in PySCF, with all electrons in x2c-TZVPPall and diffuse functions. The polarisability is the electronic part alone, from the dipole in small static fields."}, "checks_against_measurements": ["On 1 measured peak cross section of a transition metal's compound, BEB on Hartree–Fock's levels is off by 0.30 Å² (2.0%), but that is too few to judge. BEB on G₀W₀'s levels is off by 9.7%.", "The rates, and the cross sections away from the peak, aren't checked.", "On 23 measured first photoelectron bands of transition metals' compounds (mostly closed shells), G₀W₀ is off by a mean of 0.25 eV (2.6%) and at most 0.7 eV, which passes the limit of 5% that was set beforehand. Their deeper levels aren't checked.", "On 16 measured polarisabilities (of hydrides, halides, three metallocenes and OsO4), ωB97M-V is off by a mean of 0.31 Å³ (3.6%), which passes the limit of 6% that was set beforehand, as do its trends. It had no case like this one, so this counts as unchecked."], "vertical_ionisation_energy_eV": {"ωB97M-V": 10.54, "PBE0-D3(BJ)": 10.18, "r²SCAN-D4": 9.76, "B2GP-PLYP-D3(BJ)": 10.43, "CCSD(T)": 10.26}, "Hartree–Fock_orbitals_[binding_eV,kinetic_eV,electrons]": [[12.1, 32.2, 2], [12.6, 22.4, 6], [13.3, 25.6, 2], [13.6, 38.9, 1], [14.3, 182.4, 1, "moved to the ionisation energy"], [14.6, 26.0, 1], [18.2, 194.6, 1], [19.5, 197.7, 1], [20.3, 173.2, 1], [20.5, 193.6, 2], [28.9, 15.3, 3], [29.2, 19.2, 1], [69.1, 101.9, 1], [70.9, 102.9, 2], [82.0, 104.9, 2], [84.2, 106.2, 1], [111.8, 55.8, 1], [122.2, 56.8, 1]], "BEB_cross_section_Å²": {"12 eV": 0.0229, "15 eV": 1.17, "20 eV": 3.46, "30 eV": 6.37, "50 eV": 8.74, "70 eV": 9.2, "100 eV": 8.97, "200 eV": 7.24, "500 eV": 4.39, "1000 eV": 2.71}, "its_peak": {"eV": 74, "Å²": 9.21}, "BEB_rate_coefficient_for_Maxwellian_electrons_m³_per_s": {"kT = 2 eV": {"value": 1.4e-16, "with_the_methods'_highest_and_lowest_ionisation_energies": [1.4e-16, 1.5e-16]}, "kT = 3 eV": {"value": 1.5e-15, "with_the_methods'_highest_and_lowest_ionisation_energies": [1.5e-15, 1.5e-15]}, "kT = 5 eV": {"value": 1.1e-14, "with_the_methods'_highest_and_lowest_ionisation_energies": [1.1e-14, 1.2e-14]}, "kT = 10 eV": {"value": 6.3e-14, "with_the_methods'_highest_and_lowest_ionisation_energies": [6.3e-14, 6.4e-14]}}, "on_G₀W₀'s_levels": {"G₀W₀_levels_[binding_eV,kinetic_eV,electrons,make-up]": [[10.6, 183.6, 1, "100% Fe 3d"], [11.4, 51.4, 2, "90% Cl 3p"], [11.9, 22.2, 2, "98% Cl 3p"], [12.1, 28.8, 2, "90% Cl 3p"], [12.2, 22.4, 2, "99% Cl 3p"], [12.5, 74.9, 1, "51% Cl 3p, 25% Fe 3d"], [12.7, 26.1, 2, "98% Cl 3p"], [13.3, 193.2, 1, "100% Fe 3d"], [14.0, 33.1, 1, "78% Cl 3p"], [14.4, 196.8, 1, "100% Fe 3d"], [15.2, 172.9, 2, "90% Fe 3d"], [15.7, 132.5, 1, "66% Fe 3d, 28% Cl 3p"], [24.6, 15.7, 3, "95% Cl 3s"], [24.9, 17.2, 1, "86% Cl 3s"], [63.2, 102.6, 3, "100% Fe 3p", "DFT's"], [68.1, 104.3, 2, "100% Fe 3p", "DFT's"], [69.6, 105.0, 1, "99% Fe 3p", "DFT's"], [98.7, 55.6, 1, "99% Fe 3s", "DFT's"], [103.8, 56.4, 1, "99% Fe 3s", "DFT's"]], "BEB_cross_section_Å²": {"12 eV": 0.0692, "15 eV": 1.48, "20 eV": 3.92, "30 eV": 7.06, "50 eV": 9.58, "70 eV": 10.1, "100 eV": 9.89, "200 eV": 8.06, "500 eV": 4.92, "1000 eV": 3.05}, "its_peak": {"eV": 76, "Å²": 10.1}, "BEB_rate_coefficient_for_Maxwellian_electrons_m³_per_s": {"kT = 2 eV": 1.8e-16, "kT = 3 eV": 1.8e-15, "kT = 5 eV": 1.3e-14, "kT = 10 eV": 7.1e-14}, "agreement": "Its first level, at 10.57 eV, is within 1% of ωB97M-V's vertical ionisation energy. Its peak is 10% above that on Hartree–Fock's levels, and its rate at kT = 3 eV is 21% above theirs."}, "in_ωB97M-V": {"dipole_moment_D": 0.0, "mean_polarisability_Å³": 8.04}, "atoms_in_ωB97X-D3(BJ)_Å": "Fe 0.000 0.000 0.000; Cl 1.999 -0.182 0.734; Cl -1.999 0.182 -0.734", "run_times": ["ωB97X-D3(BJ) relaxations of a neutral species, with its vibrations, and its single points in four functionals and with spin–orbit coupling, and its ions at that structure, its Hartree–Fock orbitals and its dipole in small fields, in PySCF (3 atoms): 442 s on 4 vCPUs (AMD EPYC).", "ωB97X-D3(BJ) single points of a neutral and its cation, with the neutral's Hartree–Fock orbitals and G0W0 levels, in PySCF (3 atoms): 27 s on 4 vCPUs (AMD EPYC)."]}